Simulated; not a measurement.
{"formula": "Ni9Zn2Ge", "space_group": "P4/mmm", "property": "Bader charges", "method": {"name": "r²SCAN, with Bader's analysis of the density", "program": "our DFT code", "known_error": "In our tests on over 100 crystals, our DFT code's and VASP's mean charges of an element differed by 0.01 e in the median, and by about 0.3 e at most, in perchlorates, where our DFT code's match a calculation with all the electrons."}, "notes": ["A Bader charge is not an oxidation state: in a salt it's usually smaller, and in an alloy it also counts how the atoms share the space.", "Our own script averages the atoms' charges, and gives any maximum of the density on a bond between two like atoms of a non-metal or metalloid to those atoms.", "Electrons between the atoms, as in an electride, count as an atom's unless the density has a maximum there.", "The remaining notes are on the crystal's structure and ground state.", "r²SCAN can give a metal moments that are too large, or that the real one lacks, and can choose the wrong order."], "structure": {"cell": {"a": 3.536, "c": 10.59}, "sites": [["Ni", "1a", 0, 0, 0], ["Ni", "2e", 0, 0.5, 0.5], ["Ni", "2g", 0, 0, 0.3323], ["Ni", "4i", 0, 0.5, 0.1655], ["Zn", "2h", 0.5, 0.5, 0.3341], ["Ge", "1c", 0.5, 0.5, 0]], "relaxed_in": "r²SCAN", "starting_structure": "a calculated one from the Alexandria database"}, "values": {"mean_charges_e": {"Ni": -0.1, "Zn": 0.32, "Ge": 0.22}, "mean_basin_volumes_Å3": {"Ni": 11.0, "Zn": 10.4, "Ge": 12.2}}, "ground_state": {"method": "r²SCAN", "program": "our DFT code", "energy_above_hull_meV_per_atom": 17, "magnetic_order": "ferromagnetic"}, "run_times": {"this_property": ["Our DFT code, r²SCAN single point with Bader charges (12 atoms, 726 k-points, spin-polarised): 43 s on 16 vCPUs (AMD EPYC)."]}}